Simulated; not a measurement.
{"formula": "La3Ti2N6", "space_group": "I4/mmm", "property": "electric field gradients and quadrupole couplings", "method": {"name": "r²SCAN", "program": "dft", "known_error": "In our tests on 74 crystals, 83 quadrupole couplings of various elements lay typically 10% from the measured ones, and within 25% four times in five, though small ones can be far off."}, "notes": ["The gradients are for atoms at rest. Vzz is the tensor's principal value of largest size. A coupling is the size of eQVzz/h, for the isotope's tabulated quadrupole moment Q (Stone, IAEA, INDC(NDS)-0833, 2021). A site's number counts its element's sites in the structure's order."], "caution": "Some of these results are doubtful; see the notes after them.", "values": {"sites": {"La1": {"Vzz_1e21_V_per_m2": -12.8, "asymmetry": 0.0, "isotope": "139La", "quadrupole_coupling_size_MHz": 63.5, "highest_NQR_line_MHz": 13.6}, "La2": {"Vzz_1e21_V_per_m2": -10.9, "asymmetry": 0.0, "isotope": "139La", "quadrupole_coupling_size_MHz": 54.1, "highest_NQR_line_MHz": 11.6}, "Ti": {"Vzz_1e21_V_per_m2": 6.12, "asymmetry": 0.0, "isotope": "49Ti", "quadrupole_coupling_size_MHz": 36.6, "highest_NQR_line_MHz": 7.84}, "N1": {"Vzz_1e21_V_per_m2": -2.7, "asymmetry": 0.0, "Vzz_axis": "along c (towards a neighbouring Ti)", "isotope": "14N", "quadrupole_coupling_size_MHz": 1.34, "highest_NQR_line_MHz": 1.0}, "N2": {"Vzz_1e21_V_per_m2": -3.0, "asymmetry": 0.76, "Vzz_axis": "at right angles to c (towards a neighbouring Ti)", "isotope": "14N", "quadrupole_coupling_size_MHz": 1.48, "highest_NQR_line_MHz": 1.4}}}, "structure": {"cell": {"a": 3.956, "c": 20.449}, "sites": [["La", "2a", 0, 0, 0], ["La", "4e", 0, 0, 0.1822], ["Ti", "4e", 0, 0, 0.3963], ["N", "4e", 0, 0, 0.3038], ["N", "8g", 0, 0.5, 0.0839]], "relaxed_in": "r²SCAN", "starting_structure": "a calculated one, made by putting other elements into a structure from the Materials Project or the Crystallography Open Database and relaxing it with the learned potential PET-OMat"}, "ground_state": {"method": "r²SCAN", "program": "dft", "energy_above_hull_meV_per_atom": 0, "magnetic_order": "none"}, "notes_on_the_results": {"notes": ["By Löwdin's projections, N1's p orbital along the axis of Vzz holds 1.39 electrons, and the two across it 1.37 each on average; N2's p orbital along the axis of Vzz holds 1.45 electrons, and the two across it 1.34 each on average. These counts move charge from anions to cations, so they compare only between sites with like neighbours, and to about 0.03 electron. In our tests an imbalance of under 0.2 electron followed the gradient poorly.", "At La1, La2 and Ti, a coarser mesh of k-points may change the gradient by up to a quarter, or by 0.04 × 10²¹ V/m² where it is small."]}, "run_times": {"this_property": ["r²SCAN single point with electric field gradients (11 atoms, 1,152 k-points): 9 s on 16 vCPUs (AMD EPYC).", "r²SCAN single point with electric field gradients (11 atoms, 675 k-points): 15 s on 4 vCPUs (AMD EPYC).", "r²SCAN single point (11 atoms, 675 k-points): 19 s on 4 vCPUs (AMD EPYC).", "Together these used 4.7 vCPU-minutes."]}}